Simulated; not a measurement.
{"formula": "Ca2AgScTe4", "space_group": "P2/m", "property": "phonon spectrum", "method": {"name": "harmonic phonons by finite displacements in r²SCAN+rVV10", "program": "Our DFT code for the forces and phonopy 4.13 for the interpolation, with our own scripts for the force constants and sums", "known_error": "In our tests of r²SCAN, 11 of 136 crystals with a measured structure had an imaginary mode, and in 7 crystals whose lowest mode was at 20i to 73i cm⁻¹, VASP's lay within 9 cm⁻¹ of it."}, "notes": ["The force constants are from frozen waves at 8 distinct wavevectors, on a superlattice that is at least 8 Å across.", "The LO–TO splitting is from Born charges and ε∞ found by perturbation theory in our DFT code with r²SCAN.", "The optical frequencies at Γ are without the shift of the longitudinal modes.", "The zone's boundary is listed only where a wave doubles the cell.", "The dispersion's lines are in the reciprocal axes of the conventional cell, and run from Γ up to the wave that doubles the primitive cell. A point with * is interpolated, which is least sure for the lowest branches, and can make a real mode imaginary. At ζ = 0 the longitudinal modes have their shift for that direction. On a superlattice under 10 Å across, a low mode with * can be off by half or more, as one was in our test of HfVGe.", "A negative frequency is an imaginary one.", "Wavevectors q are in the reciprocal axes of the conventional cell.", "The values leave out spin–orbit coupling.", "The remaining notes are on the crystal's structure and ground state.", "r²SCAN+rVV10 puts Cu's and Ag's filled d levels too high, so such a compound's gap is typically 0.6 to 1.1 eV too narrow, and can close."], "caution": "Some of these results are doubtful; see the notes after them.", "values": {"has_imaginary_modes": true, "most_imaginary_frequency_cm-1": -9, "most_imaginary_at": "q = (1/2, 1/2, 1/2)", "highest_frequency_cm-1": 244, "optical_frequencies_at_gamma_cm-1": [21, 33, 40, 71, 77, 81, 83, 83, 91, 95, 119, 130, 133, 133, 145, 157, 161, 168, 188, 211, 238], "highest_longitudinal_frequency_at_gamma_cm-1": 244, "frequencies_at_zone_boundary_cm-1": {"q = (1/2, 1/2, 1/2)": [-9, 22, 43, 49, 68, 71, 75, 79, 85, 88, 90, 93, 95, 119, 129, 130, 132, 148, 163, 167, 176, 186, 217, 237], "q = (0, 1/2, 0)": [13, 31, 48, 59, 73, 73, 80, 83, 90, 97, 97, 98, 105, 111, 123, 126, 138, 150, 166, 167, 174, 196, 205, 211], "q = (1/2, 1/2, 0)": [23, 40, 54, 58, 60, 76, 81, 82, 91, 92, 96, 99, 102, 107, 118, 134, 136, 156, 164, 174, 176, 177, 199, 218], "q = (0, 1/2, 1/2)": [23, 37, 52, 56, 64, 77, 86, 88, 93, 93, 94, 94, 101, 106, 114, 136, 147, 163, 165, 168, 177, 193, 193, 211], "q = (1/2, 0, 1/2)": [24, 29, 35, 39, 41, 63, 66, 73, 80, 88, 97, 99, 111, 116, 124, 131, 134, 158, 161, 168, 183, 187, 211, 213], "q = (1/2, 0, 0)": [28, 39, 45, 49, 52, 59, 64, 72, 83, 86, 90, 94, 96, 102, 110, 138, 145, 152, 167, 169, 180, 197, 218, 232], "q = (0, 0, 1/2)": [31, 39, 39, 41, 50, 70, 70, 77, 78, 86, 89, 91, 93, 100, 117, 142, 144, 147, 152, 167, 186, 199, 209, 242]}, "dispersion_cm-1": {"(ζ, 0, 0)": {"ζ = 0": [0, 0, 0, 21, 33, 40, 72, 77, 81, 83, 85, 91, 95, 119, 130, 133, 134, 156, 157, 168, 183, 203, 226, 239], "ζ = 1/8*": [14, 14, 19, 27, 35, 43, 71, 72, 80, 85, 90, 92, 93, 117, 126, 134, 136, 156, 157, 168, 183, 203, 225, 238], "ζ = 1/4*": [24, 27, 27, 40, 47, 51, 66, 68, 80, 86, 90, 91, 97, 114, 118, 137, 138, 155, 161, 168, 183, 202, 222, 235], "ζ = 3/8*": [27, 35, 38, 48, 53, 61, 64, 70, 78, 84, 91, 93, 101, 105, 111, 138, 142, 153, 166, 168, 182, 199, 219, 233], "ζ = 1/2": [28, 39, 45, 49, 52, 59, 64, 72, 83, 86, 90, 94, 96, 102, 110, 138, 145, 152, 167, 169, 180, 197, 218, 232]}, "(0, ζ, 0)": {"ζ = 0": [0, 0, 0, 21, 34, 40, 71, 79, 81, 83, 83, 91, 95, 119, 130, 133, 135, 145, 161, 167, 188, 211, 218, 238], "ζ = 1/8*": [17, 23, 27, 35, 43, 49, 63, 76, 79, 89, 90, 91, 96, 117, 124, 133, 143, 146, 159, 171, 186, 206, 218, 231], "ζ = 1/4*": [20, 35, 45, 46, 49, 67, 72, 76, 84, 88, 95, 96, 101, 112, 117, 133, 148, 153, 154, 178, 181, 194, 217, 217], "ζ = 3/8*": [17, 32, 49, 54, 63, 73, 82, 85, 87, 90, 94, 102, 106, 109, 117, 131, 143, 150, 163, 169, 180, 191, 208, 214], "ζ = 1/2": [13, 31, 48, 59, 73, 73, 80, 83, 90, 97, 97, 98, 105, 111, 123, 126, 138, 150, 166, 167, 174, 196, 205, 211]}, "(0, 0, ζ)": {"ζ = 0": [0, 0, 0, 21, 33, 41, 72, 77, 81, 83, 87, 91, 95, 119, 130, 133, 139, 145, 157, 168, 188, 190, 225, 242], "ζ = 1/8*": [12, 13, 22, 25, 35, 44, 72, 72, 83, 85, 88, 91, 93, 118, 127, 134, 140, 145, 156, 168, 188, 191, 223, 242], "ζ = 1/4*": [22, 23, 34, 39, 40, 53, 67, 72, 83, 86, 89, 90, 92, 115, 121, 138, 141, 146, 155, 168, 188, 193, 218, 242], "ζ = 3/8*": [29, 32, 39, 42, 48, 65, 68, 75, 78, 85, 89, 92, 92, 107, 118, 142, 142, 146, 153, 168, 187, 196, 212, 242], "ζ = 1/2": [31, 39, 39, 41, 50, 70, 70, 77, 78, 86, 89, 91, 93, 100, 117, 142, 144, 147, 152, 167, 186, 199, 209, 242]}}, "density_of_states": {"bin_width_cm-1": 20, "percent_of_modes": [1, 8, 9, 13, 18, 12, 5, 8, 10, 7, 5, 3, 0], "percent_imaginary": "<0.1"}, "mean_frequency_cm-1": null, "zero_point_energy_meV_per_atom": null, "vibrational_entropy_J_per_K_mol_atoms": null, "isochoric_heat_capacity_J_per_K_mol_atoms": null}, "structure": {"cell": {"a": 7.472, "b": 4.34, "c": 7.593, "beta": 109.66}, "sites": [["Ag", "1a", 0, 0, 0], ["Ca", "1e", 0.5, 0.5, 0], ["Ca", "1g", 0.5, 0, 0.5], ["Sc", "1f", 0, 0.5, 0.5], ["Te", "2m", 0.2332, 0, 0.7359], ["Te", "2n", 0.2293, 0.5, 0.2503]], "relaxed_in": "r²SCAN+rVV10", "starting_structure": "a calculated one from the Alexandria database"}, "ground_state": {"method": "r²SCAN+rVV10", "program": "our DFT code", "energy_above_hull_meV_per_atom": 85, "magnetic_order": "none"}, "notes_on_the_results": {"notes": ["There are imaginary modes at 1 of the 8 wavevectors that were calculated. The lowest calculated mode is 9i cm⁻¹ at q = (1/2, 1/2, 1/2). It has 78% of its kinetic energy on Ag and 18% on Te. Ag moves furthest. So the crystal would probably distort at 0 K, unless zero-point motion prevents it. Heat can make such a structure stable, which harmonic phonons can't show.", "The sums over the modes don't count as values, since they need every mode to be real. With every imaginary mode taken as a real one of the same size, the sums over the zone give a mean frequency of 112 cm⁻¹, a zero-point energy of 20.8 meV per atom, and at 298 K an entropy of 44.6 and a heat capacity of 24.2 J/(K·mol of atoms)."]}, "run_times": {"this_property": ["Our DFT code, r²SCAN+rVV10 single point, 78 runs: from 17 s (8 atoms, 256 k-points) to 84 s (16 atoms, 128 k-points) on 16 vCPUs, summing to 51 min.", "Our DFT code, r²SCAN DFPT permittivity and Born charges with their ground state (8 atoms, 168 k-points, further k-points of its own for the field's response): 77 s on 16 vCPUs (Intel Xeon).", "phonopy, phonon spectrum and thermal properties from given force constants (8 atoms): 1 s on 4 vCPUs (AMD EPYC).", "phonopy, phonon density of states from given force constants (8 atoms): 1 s on 4 vCPUs (AMD EPYC).", "phonopy, phonon dispersion from given force constants (8 atoms): 1 s on 4 vCPUs (AMD EPYC).", "Together these used 14 vCPU-hours."]}}